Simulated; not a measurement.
{"formula": "Sc4NTe3", "space_group": "Cmmm", "property": "magnetic moments under pressure", "method": {"name": "r²SCAN, from cells of slightly less and more volume with the shape and atoms relaxed, at 0 K", "program": "dft", "known_error": "In our tests of r²SCAN on three strongly magnetic metals, the net moment's fall with pressure was within 12% of the measured one in two of them, but three times too small in YFe₂, and in 29 crystals whose d ln m/d ln V was 1 or more, another meta-GGA found no magnetic order in half, and typically differed by a factor of two in the rest."}, "notes": ["The values leave out spin–orbit coupling."], "caution": "The crystal's structure or ground state is in some doubt; see the notes after the results.", "structure": {"cell": {"a": 8.004, "b": 11.417, "c": 3.82}, "sites": [["Sc", "4g", 0.3068, 0, 0], ["Sc", "4j", 0, 0.3085, 0.5], ["N", "2c", 0.5, 0, 0.5], ["Te", "2d", 0, 0, 0.5], ["Te", "4e", 0.25, 0.25, 0]], "relaxed_in": "r²SCAN", "starting_structure": "a guess, made by putting other elements into a known structure and scaling its cell"}, "values": {"log_moment_slope_with_log_volume": null, "hydrostatic_bulk_modulus_GPa": 76.4}, "ground_state": {"method": "r²SCAN", "program": "dft", "energy_above_hull_meV_per_atom": 236, "magnetic_order": "ferromagnetic", "kind_of_order_is_decided_in_this_method": false}, "notes_on_the_results": {"notes": ["With 2% less and more volume (steps of 0.02 in ln V), and the shape and atoms relaxed, in the same magnetic order, the pressure changes by +1.60 and −1.45 GPa, which is a bulk modulus of 76.4 GPa. Each 1% of volume changes a by 0.17%, b by 0.50% and c by 0.34%.", "The moments are too weak for a slope, at 0.046 μB per atom. From the squeezed cell to the stretched one, the integral of the spin density's size is 0.042, 0.046 and 0.049 μB per atom.", "The remaining notes are on the crystal's structure and ground state.", "The crystal's relaxation moved far from the starting structure.", "The magnetic order is undecided, since the lowest states are too close to rank with confidence. DFT often gives a metal weak moments that the real one lacks, so this one's may not be real."]}, "run_times": {"this_property": ["r²SCAN relaxation in a fixed cell, 8 runs (8 atoms, 528 k-points, spin-polarised): from 17 s (2 steps) to 34 s (3 steps) on 16 vCPUs, summing to 3.0 min."]}}